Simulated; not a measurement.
{"formula": "Y3Au8Al3", "space_group": "C2/m", "property": "electric field gradients and quadrupole couplings", "method": {"name": "r²SCAN", "program": "dft", "known_error": "These runs use's own PAW data, which differ from the ground state's."}, "notes": ["The gradients are for atoms at rest. Vzz is the tensor's principal value of largest size. A coupling is the size of eQVzz/h, for the isotope's tabulated quadrupole moment Q (Stone, IAEA, INDC(NDS)-0833, 2021). A site's number counts its element's sites in the structure's order.", "Spin–orbit coupling is left out, which can move the gradients at and beside Au. In our tests it moved some heavy elements' by next to nothing, and Bi's in Bi₂Se₃ by over half."], "caution": "Some of these results are doubtful; see the notes after them.", "structure": {"cell": {"a": 16.08, "b": 4.562, "c": 8.918, "beta": 123.18}, "sites": [["Y", "2a", 0, 0, 0], ["Y", "4i", 0.2931, 0, 0.2703], ["Au", "4i", 0.1293, 0, 0.8413], ["Au", "4i", 0.1402, 0, 0.4288], ["Au", "4i", 0.3505, 0, 0.9616], ["Au", "4i", 0.492, 0, 0.6588], ["Al", "2c", 0, 0, 0.5], ["Al", "4i", 0.3313, 0, 0.6683]], "relaxed_in": "r²SCAN", "starting_structure": "a calculated one from the Alexandria database"}, "values": {"sites": {"Y1": {"Vzz_1e21_V_per_m2": -5.05, "asymmetry": 0.22}, "Y2": {"Vzz_1e21_V_per_m2": 2.49, "asymmetry": 0.21}, "Au1": {"Vzz_1e21_V_per_m2": 21.1, "asymmetry": 0.58, "Vzz_axis": "at 90° to its shortest bond (to Al)", "isotope": "197Au", "quadrupole_coupling_size_MHz": 280, "highest_NQR_line_MHz": 147}, "Au2": {"Vzz_1e21_V_per_m2": -13.6, "asymmetry": 0.64, "Vzz_axis": "along b", "isotope": "197Au", "quadrupole_coupling_size_MHz": 180, "highest_NQR_line_MHz": 95.9}, "Au3": {"Vzz_1e21_V_per_m2": 22.0, "asymmetry": 0.61, "Vzz_axis": "at 77° to its shortest bond (to Al)", "isotope": "197Au", "quadrupole_coupling_size_MHz": 292, "highest_NQR_line_MHz": 155}, "Au4": {"Vzz_1e21_V_per_m2": 8.44, "asymmetry": 0.9, "Vzz_axis": "along c", "isotope": "197Au", "quadrupole_coupling_size_MHz": 112, "highest_NQR_line_MHz": 62.9}, "Al1": {"Vzz_1e21_V_per_m2": -0.6, "asymmetry": 0.53, "isotope": "27Al", "quadrupole_coupling_size_MHz": 2.12, "highest_NQR_line_MHz": 0.605}, "Al2": {"Vzz_1e21_V_per_m2": -1.8, "asymmetry": 0.79, "isotope": "27Al", "quadrupole_coupling_size_MHz": 6.37, "highest_NQR_line_MHz": 1.74}}}, "ground_state": {"method": "r²SCAN", "program": "dft", "energy_above_hull_meV_per_atom": 5, "magnetic_order": "none"}, "notes_on_the_results": {"notes": ["By Löwdin's projections in the DFT code, Au1's d orbitals hold 9.64 electrons, and dxy + dx²−y² − (dxz + dyz)/2 − dz² is −0.02, with z along the axis of Vzz; Au2's d orbitals hold 9.59 electrons, and dxy + dx²−y² − (dxz + dyz)/2 − dz² is +0.02, with z along the axis of Vzz; Au3's d orbitals hold 9.63 electrons, and dxy + dx²−y² − (dxz + dyz)/2 − dz² is −0.04, with z along the axis of Vzz. These counts move charge from anions to cations, so they compare only between sites with like neighbours, and to about 0.03 electron. A positive imbalance makes Vzz more positive, but uneven p orbitals, which aren't counted, often outweigh it.", "The gradient at Au1, Au2, Au3 and Au4 is less sure than the known error says. Those of linear gold(I) were 11 to 38% too small, and those of square-planar gold(III) up to 1.9 mm/s off, most of all where the measured one is near zero.", "At Y1, Y2, Al1 and Al2, a coarser mesh of k-points may change the gradient by up to a quarter, or by 0.04 × 10²¹ V/m² where it is small.", "Where the asymmetry is near 1, Vzz's sign and axis say little."]}, "run_times": {"this_property": ["r²SCAN single point with electric field gradients (14 atoms, 675 k-points): 32 s on 16 vCPUs (Intel Xeon).", "r²SCAN single point with electric field gradients on a coarser k-mesh as a check (14 atoms, 324 k-points): 54 s on 4 vCPUs (Intel Xeon).", "r²SCAN single point (14 atoms, 324 k-points): 20 s on 16 vCPUs (AMD EPYC).", "Together these used 17 vCPU-minutes."]}}